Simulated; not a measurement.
{"formula": "Ba2AuN", "space_group": "R-3m", "property": "Seebeck coefficient against doping and temperature", "of": {"carriers": "holes"}, "method": {"name": "Boltzmann equation at a constant relaxation time, on HSE06's bands with spin–orbit coupling, as our own script fitted them to its levels and r²SCAN's", "program": "The DFT code and BoltzTraP2 26.3.1", "known_error": "In our tests on 16 doped crystals with gaps under 1 eV in r²SCAN, it missed 66 measured coefficients by 20 μV/K in the median, and nine in ten by under 70."}, "notes": ["BoltzTraP2 interpolated the bands from 388 k-points that symmetry leaves distinct, and misses further points near the edges by about 1 meV.", "Each mass is that of one parabolic band with as many holes and the same conductivity or Seebeck coefficient. Those are of the holes alone, and count the undoped crystal's own among them.", "The values without an axis are for grains of all orientations side by side.", "While one sign of carrier conducts, the coefficient depends on how the relaxation time changes with energy, and not on its length. The second set of values has scattering in proportion to the density of states, which in doped crystals missed measurements by more, nearly always falling short, and sometimes had the wrong sign.", "The highest power factor is sought among the dopings of 10¹⁷ to 10²¹ per cm³ that give the coefficient the carriers' own sign, and leave the Fermi level within 0.5 eV of the gap.", "Doping only moves the Fermi level in the static crystal's bands, which is crude at 10²¹ per cm³. Phonon drag and polarons are left out, and whether the crystal can be so doped or so heated isn't calculated."], "caution": "Some of these results are doubtful; see the notes after them.", "values": {"net_doping_per_cm3": [1e+18, 1e+19, 1e+20, 1e+21], "seebeck_coefficient_microvolt_per_K": {"300 K": [598, 403, 225, 94], "600 K": [715, 518, 323, 142], "900 K": [244, 550, 364, 172]}, "seebeck_coefficient_with_scattering_by_density_of_states_microvolt_per_K": {"300 K": [496, 300, 124, 49], "600 K": [617, 425, 235, 91], "900 K": [-394, 412, 298, 125]}, "seebeck_coefficient_by_axis_microvolt_per_K": {"a": {"300 K": [602, 406, 229, 94], "600 K": [717, 520, 325, 142], "900 K": [184, 550, 366, 173]}, "c": {"300 K": [593, 397, 220, 92], "600 K": [712, 514, 320, 140], "900 K": [374, 551, 361, 169]}}, "conductivity_over_relaxation_time_1e18_per_ohm_m_s": {"300 K": [0.051, 0.51, 4.9, 40], "600 K": [0.041, 0.41, 4.0, 35], "900 K": [0.062, 0.33, 3.3, 29]}, "conductivity_over_relaxation_time_by_axis_1e18_per_ohm_m_s": {"a": {"300 K": [0.048, 0.47, 4.6, 39], "600 K": [0.039, 0.39, 3.8, 34], "900 K": [0.064, 0.32, 3.1, 28]}, "c": {"300 K": [0.058, 0.58, 5.5, 43], "600 K": [0.044, 0.44, 4.3, 37], "900 K": [0.059, 0.36, 3.5, 31]}}, "undoped_seebeck_coefficient_microvolt_per_K": {"600 K": -316, "900 K": -245}, "undoped_seebeck_coefficient_with_scattering_by_density_of_states_microvolt_per_K": {"600 K": -748, "900 K": -515}, "undoped_seebeck_coefficient_by_axis_microvolt_per_K": {"a": {"600 K": -388, "900 K": -296}, "c": {"600 K": -129, "900 K": -105}}, "undoped_conductivity_over_relaxation_time_1e18_per_ohm_m_s": {"600 K": 0.0018, "900 K": 0.066}, "undoped_conductivity_over_relaxation_time_by_axis_1e18_per_ohm_m_s": {"a": {"600 K": 0.0019, "900 K": 0.073}, "c": {"600 K": 0.0015, "900 K": 0.053}}, "undoped_carriers_of_each_sign_per_cm3": {"600 K": 1.3e+16, "900 K": 5.5e+17}, "fermi_level_below_the_valence_band_top_eV": {"300 K": [-0.11, -0.05, 0.02, 0.13], "600 K": [-0.29, -0.17, -0.05, 0.1], "900 K": [-0.48, -0.32, -0.14, 0.06]}, "conductivity_mass_in_electron_masses": {"300 K": [0.55, 0.55, 0.58, 0.7], "600 K": [0.69, 0.69, 0.71, 0.81], "900 K": [0.85, 0.85, 0.86, 0.96]}, "seebeck_mass_in_electron_masses": {"300 K": [2.3, 2.3, 2.6, 3.3], "600 K": [2.8, 2.8, 2.8, 2.8], "900 K": [2.6, 2.6, 2.6, 2.5]}, "highest_power_factor_over_relaxation_time_1e10_W_per_m_K2_s": {"300 K": 39, "600 K": 72, "900 K": 86}, "doping_at_that_power_factor_per_cm3": {"300 K": 6e+20, "600 K": 7e+20, "900 K": 9e+20}, "seebeck_coefficient_at_that_power_factor_microvolt_per_K": {"300 K": 122, "600 K": 171, "900 K": 184}, "gap_of_these_bands_eV": 0.93}, "structure": {"cell": {"a": 4.027, "c": 23.524}, "sites": [["Ba", "6c", 0, 0, 0.23], ["Au", "3a", 0, 0, 0], ["N", "3b", 0, 0, 0.5]], "relaxed_in": "r²SCAN+rVV10", "starting_structure": "a calculated one from the Alexandria database"}, "ground_state": {"method": "r²SCAN+rVV10", "program": "dft", "energy_above_hull_meV_per_atom": 39, "magnetic_order": "none"}, "notes_on_the_results": {"notes": ["The bands are r²SCAN's, corrected by a fit to HSE06's own levels at 58 k-points. Near the edges the fit misses a point that is left out of it by about 1 meV, on average.", "The bands have a gap of 0.93 eV, against a gap of 0.65 eV in r²SCAN with spin–orbit coupling.", "Within 0.3 eV of their top, the valence bands have maxima at a point near k = (0.27, 0.27, 1.5) (6 valleys) and at the zone-boundary point k = (0.5, 0, 0.5) (3 valleys, 0.06 eV lower). Here k is in the reciprocal axes of the conventional cell. Valleys with a barrier of under 15 meV between them count as one.", "The undoped crystal's own electrons and holes change the coefficient by 10 μV/K or more up to 10¹⁹ per cm³ at 900 K, and the second set's often at heavier doping and lower temperature too. Those values hang on the gap, and on giving electrons and holes the same relaxation time.", "The undoped values hang on the gap, and the coefficient above all on the assumption that electrons and holes have the same relaxation time. At 600 K they hold only for a perfect crystal, since a real one's defects can outnumber so few carriers. At 300 K the gap is too wide for the sums to give them.", "The remaining notes are on the crystal's structure and ground state.", "At its size, the gap in r²SCAN+rVV10 is typically 20 to 40% too narrow, by our tests, and can be under half the real one."]}, "run_times": {"this_property": ["r²SCAN single point, 2 runs (4 atoms): 8 s (100 k-points) and 9 s (392 k-points) on 4 vCPUs (AMD EPYC).", "r²SCAN single point with band energies, 3 runs (4 atoms, 242 k-points): from 7 s (bands at 19 k-points) to 14 s (bands at 150 k-points) on 4 vCPUs (AMD EPYC), summing to 30 s.", "r²SCAN+SOC single point with band energies, 5 runs (4 atoms, 196 k-points): from 20 s (bands at 10 k-points) to 32 s (bands at 32 k-points) on 4 vCPUs (Intel Xeon), summing to 2.1 min.", "r²SCAN+SOC single point with band energies, 2 runs (4 atoms, 196 k-points): 12 s (bands at 126 k-points) and 18 s (bands at 236 k-points) on 16 vCPUs (Intel Xeon).", "Gaussian-process model of a hybrid's correction to the bands, 3 runs: 1 to 2 s each on 4 vCPUs (AMD EPYC), summing to 4 s.", "HSE06+SOC single point with band energies, 2 runs (4 atoms, 64 k-points, light settings): 41 s (bands at 28 k-points) and 80 s (bands at 20 k-points) on 16 vCPUs.", "BoltzTraP2, band interpolation and Boltzmann transport (4 atoms, 4 bands, 388 irreducible k-points): 17 s on 4 vCPUs (AMD EPYC).", "BoltzTraP2, band interpolation and search for valleys (4 atoms, 4 bands, 388 irreducible k-points): 16 s on 4 vCPUs (AMD EPYC).", "Together these used 54 vCPU-minutes."]}}